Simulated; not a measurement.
{"formula": "ZnZrTe2", "space_group": "Amm2", "property": "Bader charges", "method": {"name": "r²SCAN, with Bader's analysis of the density", "program": "our DFT code", "known_error": "In our tests on over 100 crystals, our DFT code's and VASP's mean charges of an element differed by 0.01 e in the median, and by about 0.3 e at most, in perchlorates, where our DFT code's match a calculation with all the electrons."}, "notes": ["Sites are numbered by element in the order of the structure's list, and are given only where an element's atoms differ by 0.05 e or more.", "A Bader charge is not an oxidation state: in a salt it's usually smaller, and in an alloy it also counts how the atoms share the space.", "Our own script averages the atoms' charges, and gives any maximum of the density on a bond between two like atoms of a non-metal or metalloid to those atoms.", "Electrons between the atoms, as in an electride, count as an atom's unless the density has a maximum there.", "The values leave out spin–orbit coupling."], "values": {"mean_charges_e": {"Zn": 0.15, "Zr": 1.58, "Te": -0.86}, "charges_of_unlike_sites_e": {"Te1": -0.98, "Te2": -0.75}, "mean_basin_volumes_Å3": {"Zn": 15.5, "Zr": 15.9, "Te": 32.2}}, "structure": {"cell": {"a": 4.052, "b": 3.974, "c": 11.906}, "sites": [["Zn", "2a", 0, 0, 0], ["Zr", "2b", 0.5, 0, 0.1709], ["Te", "2a", 0, 0, 0.7656], ["Te", "2b", 0.5, 0, 0.4875]], "relaxed_in": "r²SCAN", "starting_structure": "a calculated one from the Alexandria database"}, "ground_state": {"method": "r²SCAN", "program": "our DFT code", "energy_above_hull_meV_per_atom": 102, "magnetic_order": "none"}, "run_times": {"this_property": ["Our DFT code, r²SCAN single point with Bader charges (4 atoms, 2,112 k-points): 26 s on 4 vCPUs (AMD EPYC)."]}}